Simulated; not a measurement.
{"formula": "BaCa2Mg2In2", "space_group": "R-3m", "property": "relaxed structure and formation energy", "method": {"name": "r²SCAN", "program": "dft", "known_error": "On alloys and other crystals with few anions or none in our tests, it missed measured formation enthalpies by 0.05 eV per atom and volumes by 1.5% on average. Its competing phases and elements may have used any of our builds. Put on one zero, their energies agreed within 0.13 meV per atom in nine of ten, but about one magnetic run in fifty ended in another state."}, "notes": ["A learned potential took the relaxation's first steps, and DFT finished it. No distortion of lower symmetry was looked for, except any that an order of spins or orbitals brings, so the crystal may be unstable against one.", "The hull is built from a list of measured and predicted phases of these elements, in the same method. Most of those were relaxed by a learned potential and then loosely by DFT, which in a few left the potential's cell as it was.", "The states at the Fermi level are averaged over about 0.1 eV.", "The formation energy is relative to bcc Ba, fcc Ca, hcp Mg and tetragonal In.", "Our list of phases has no other structure of this formula, so none was compared."], "structure": {"cell": {"a": 5.139, "c": 30.453}, "sites": [["Ba", "3a", 0, 0, 0], ["Ca", "6c", 0, 0, 0.1325], ["Mg", "6c", 0, 0, 0.4156], ["In", "6c", 0, 0, 0.2477]], "relaxed_in": "r²SCAN", "before_relaxation": {"source": "a calculated one from the Alexandria database", "space_group": "R-3m", "cell": {"a": 5.155, "c": 30.331}, "sites": [["Ba", "3a", 0, 0, 0], ["Ca", "6c", 0, 0, 0.1328], ["Mg", "6c", 0, 0, 0.4147], ["In", "6c", 0, 0, 0.2489]]}}, "values": {"formation_energy_eV_per_atom": -0.384, "energy_above_hull_meV_per_atom": 20, "cohesive_energy_eV_per_atom": 2.44, "band_gap_eV": 0.0, "states_at_fermi_level_per_eV_per_atom": 0.3, "unenhanced_sommerfeld_coefficient_mJ_per_K2_per_mol_of_atoms": 0.72, "density_g_per_cm3": 3.55, "volume_Å3_per_atom": 33.16, "magnetic_order": "none", "dimensions_of_bonding": 3, "is_polar": false, "nearest_neighbours_Å": {"Mg–In": 2.97, "Ca–In": 3.29, "Ba–Mg": 3.88}, "neighbours": {"Ba": "6 Mg at 3.88 Å, 6 In at 3.95 Å and 2 Ca at 4.03 Å", "Ca": "4 In (3 at 3.29 and 1 at 3.51 Å), 3 Mg at 3.34 Å, 3 Ca at 3.62 Å and 1 Ba at 4.03 Å", "Mg": "3 In at 2.97 Å, 3 Ca at 3.34 Å and 3 Ba at 3.88 Å", "In": "3 Mg at 2.97 Å, 4 Ca (3 at 3.29 and 1 at 3.51 Å) and 3 Ba at 3.95 Å"}, "lowest_mixture_of_other_formulas": [{"formula": "BaMgIn", "space_group": "P4/nmm", "share_of_atoms": 0.429, "formation_energy_eV_per_atom": -0.439, "structure_is_from": "Alexandria"}, {"formula": "Ca2In", "space_group": "Pnma", "share_of_atoms": 0.286, "formation_energy_eV_per_atom": -0.468, "structure_is_from": "the Materials Project"}, {"formula": "Ca2Mg3In", "space_group": "P6_3/mmc", "share_of_atoms": 0.286, "formation_energy_eV_per_atom": -0.287, "structure_is_from": "our own calculations"}], "energy_above_that_mixture_meV_per_atom": 20}, "notes_on_the_results": {"notes": ["No moments survive from a start with parallel spins."]}, "run_times": {"relaxation_and_ground_state": ["The learned potential PET-MAD, first guess at the structure, which DFT may not use (7 atoms): 8 s on 4 vCPUs (AMD EPYC).", "r²SCAN single point, 4 runs (7 atoms): from 9 s (196 k-points, light settings) to 14 s (196 k-points, spin-polarised, light settings) on 4 vCPUs (Intel Xeon), summing to 46 s.", "r²SCAN relaxation (7 atoms, 196 k-points, 6 steps): 21 s on 4 vCPUs (Intel Xeon).", "r²SCAN single point with band energies (7 atoms, 242 k-points, bands at 150 k-points): 5 s on 16 vCPUs (AMD EPYC).", "Together these used 6.3 vCPU-minutes."]}}